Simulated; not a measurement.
{"formula": "CoF3", "space_group": "C2/c", "property": "orbital make-up of the electronic states", "method": {"name": "r²SCAN+U (U = 2.3 eV on Co), with Löwdin's projections of the states", "program": "our DFT code", "known_error": "In our tests on eleven compounds of Cr to Ni, VASP's U, which acts on other orbitals than our DFT code's, gave the d states 1 to 9 points more of the valence edge, in one made the lowest empty state another band's, and moved the d states' centre up by up to 0.4 eV and the anion's p down by up to 0.6 in the five where those were compared, while another choice of orbitals often changes a share by 10 to 60% of itself."}, "notes": ["Our DFT code projects the states on free atoms' orbitals, made orthogonal by Löwdin's method, and our own script averages over energy, so counts and shares are approximate.", "A shell's centre is the mean energy of the middle 80% of its filled states, over all its element's atoms, and its marks are the means around their 10% and 90% points. Its count includes its share of the bonds, so a formally empty shell has one too.", "What a shell has below the lowest energy that is counted, as in the 2s bands of N, O and F, is left out, so its count can be short.", "Energies are from the valence-band top, and states are counted down to −12 eV. A shell may have gaps between its marks, so its centre is a mean and needn't be a level. Weight in a distant band can pull a mark far out, and the centre too.", "The U lowers the filled states of the shell that it acts on and raises the empty ones, so these figures depend on its size.", "The shares of the highest filled and the lowest empty state are means over any states that are degenerate with them. Those within 0.3 eV can differ, since a flatter band nearby can outweigh that state.", "The rest of the states lies in shells that aren't named, such as most elements' outer s, or in no orbital, as between the atoms. Most metals' empty p shells aren't projected on, so their neighbours' counts and shares take in part of that weight.", "The remaining notes are on the crystal's structure and ground state.", "In our tests on five chlorides and bromides, the gap in r²SCAN with a U was up to 1.5 eV too narrow. We have tested no fluoride, whose gap may be several eV too narrow.", "r²SCAN+U can choose the wrong magnetic order, or give one to a crystal that really has none.", "With a U, an order of the d orbitals can distort a crystal far more than it really does."], "caution": "The crystal's structure or ground state is in some doubt; see the notes after the results.", "structure": {"cell": {"a": 8.714, "b": 4.946, "c": 5.327, "beta": 123.16}, "sites": [["Co", "4c", 0.25, 0.25, 0], ["F", "4e", 0, 0.6334, 0.25], ["F", "8f", 0.1907, 0.0495, 0.253]], "relaxed_in": "r²SCAN+U (U = 2.3 eV on Co)", "starting_structure": "a measured one from the Crystallography Open Database"}, "values": {"filled_shells": {"Co 3d": {"electrons_per_atom": 6.6, "centre_eV": -4.33, "lower_mark_eV": -6.6, "upper_mark_eV": -0.6}, "F 2p": {"electrons_per_atom": 5.7, "centre_eV": -2.26, "lower_mark_eV": -5.0, "upper_mark_eV": -0.7}}, "shares_within_0.3_eV_of_the_valence_band_top_percent": {"F 2p": 52, "Co 3d": 47, "the rest": 1}, "shares_within_0.3_eV_of_the_conduction_band_bottom_percent": {"Co 3d": 87, "F 2p": 12, "the rest": 1}, "shares_of_the_highest_filled_state_percent": {"F 2p": 55, "Co 3d": 45, "the rest": 1}, "shares_of_the_lowest_empty_state_percent": {"Co 3d": 87, "F 2p": 10, "the rest": 3}}, "ground_state": {"method": "r²SCAN+U", "program": "our DFT code", "energy_above_hull_meV_per_atom": 0, "magnetic_order": "antiferromagnetic"}, "notes_on_the_results": {"notes": ["The remaining notes are on the crystal's structure and ground state.", "The crystal's relaxation began in space group R-3c with 8 atoms in the primitive cell, and didn't keep that symmetry.", "The electrons with a U may settle in several states, and this is the lowest that a search found in this cell."]}, "run_times": {"this_property": ["Our DFT code, r²SCAN+U single point with density of states (8 atoms, 6×6×6 k-mesh, 2,548-point k-mesh for the density of states, spin-polarised): 34 s on 16 vCPUs (AMD EPYC)."]}}